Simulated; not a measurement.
{"formula": "CoNi4Zn", "space_group": "P4/mmm", "property": "electric field gradients and quadrupole couplings", "method": {"name": "r²SCAN", "program": "our DFT code", "known_error": "In our tests on 74 crystals, none a known magnet or with a U, 83 quadrupole couplings lay typically 10% from the measured ones, but small ones can be far off, and in four salts with nearly degenerate d orbitals Fe's Mössbauer splittings were mostly 1.6 to 3 times too large."}, "notes": ["The gradients are for atoms at rest. Vzz is the tensor's principal value of largest size. A coupling is the size of eQVzz/h, for the isotope's tabulated quadrupole moment Q (Stone, IAEA, INDC(NDS)-0833, 2021). A site's number counts its element's sites in the structure's order.", "The gradients are those of the magnetic state, whose order, uneven filling of the orbitals or slight distortion can give a site a gradient or an asymmetry that the structure's symmetry forbids. Where it makes a site's atoms differ, the largest is given. An NQR line leaves out the hyperfine field of that order, which would split it.", "The remaining notes are on the crystal's structure and ground state.", "r²SCAN puts the magnetic metals Cr, Fe and Co too low in energy beside many of their compounds, so one that has been made can seem unstable, most of all where that element is among its competing phases.", "r²SCAN can give a metal moments that are too large, or that the real one lacks, and can choose the wrong order."], "caution": "Some of these results are doubtful; see the notes after them.", "structure": {"cell": {"a": 2.502, "c": 10.418}, "sites": [["Co", "1a", 0, 0, 0], ["Ni", "2g", 0, 0, 0.3279], ["Ni", "2h", 0.5, 0.5, 0.1642], ["Zn", "1d", 0.5, 0.5, 0.5]], "relaxed_in": "r²SCAN", "starting_structure": "a calculated one from the Alexandria database"}, "values": {"sites": {"Co": {"Vzz_1e21_V_per_m2": -0.32, "asymmetry": 0.0, "Vzz_axis": "along c", "isotope": "59Co", "quadrupole_coupling_size_MHz": 3.27, "highest_NQR_line_MHz": 0.7}, "Ni1": {"Vzz_1e21_V_per_m2": 0.92, "asymmetry": 0.0, "isotope": "61Ni", "quadrupole_coupling_size_MHz": 3.59, "highest_NQR_line_MHz": 1.8}, "Ni2": {"Vzz_1e21_V_per_m2": -1.38, "asymmetry": 0.0, "isotope": "61Ni", "quadrupole_coupling_size_MHz": 5.41, "highest_NQR_line_MHz": 2.71}, "Zn": {"Vzz_1e21_V_per_m2": -2.57, "asymmetry": 0.0, "isotope": "67Zn", "quadrupole_coupling_size_MHz": 7.6, "highest_NQR_line_MHz": 2.28}}}, "ground_state": {"method": "r²SCAN", "program": "our DFT code", "energy_above_hull_meV_per_atom": 38, "magnetic_order": "antiferromagnetic", "kind_of_order_is_decided_in_this_method": false}, "notes_on_the_results": {"notes": ["At Co, a coarser mesh of k-points changes the gradient by 24%.", "By Löwdin's projections, Co's d orbitals hold 7.73 electrons, and dxy + dx²−y² − (dxz + dyz)/2 − dz² is 0.00, with z along the axis of Vzz. These counts move charge from anions to cations, so they compare only between sites with like neighbours, and to about 0.03 electron. A positive imbalance makes Vzz more positive, but uneven p orbitals, which aren't counted, often outweigh it.", "The gradient at Ni1 and Ni2 is less sure than the known error says. In our repeats of gradients over 0.3 × 10²¹ V/m² that passed our other checks, our DFT code's and VASP's sizes differed by over a quarter at 17 of 48 sites of Ni and 12 of 44 of Ir, against 4% of all others.", "At Ni1, Ni2 and Zn, a coarser mesh of k-points may change the gradient by up to a quarter, or by 0.04 × 10²¹ V/m² where it is small.", "The remaining notes are on the crystal's structure and ground state.", "The magnetic order is undecided, since the lowest states are too close to rank with confidence."]}, "run_times": {"this_property": ["Our DFT code, r²SCAN single point with electric field gradients, 2 runs (12 atoms, spin-polarised): 37 s (784 k-points) and 49 s (1,352 k-points) on 16 vCPUs (AMD EPYC).", "Our DFT code, r²SCAN single point (12 atoms, 784 k-points, spin-polarised): 45 s on 16 vCPUs (AMD EPYC).", "Together these used 35 vCPU-minutes."]}}